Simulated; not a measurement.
{"series": "surface segregation, as the crystal changes (dopant: Te; face: (110); cover: Cl)", "what_changes": "the crystal", "about": "These values are gathered from the members' own records, and the series may have further members that aren't given here. A pair of members is compared in the methods that have both. The methods disagree on it if two put it in opposite orders, each by more than any stated margin, and it's otherwise too close to tell if one is within that margin. Signs are counted likewise. A percentage is null where the mean size is within the margin. Agreement between methods doesn't show that they're right.", "quantities": [{"quantity": "the segregation energy from a deep layer to the lowest site in the outermost layer of the atoms that it replaces, with any cover left in place, in eV", "methods_and_checks": ["Plane-wave PAW DFT on slabs in the DFT code, with no zero-point terms. The structures were relaxed with r²SCAN+rVV10, and any other method is a single point on those. This sort of step missed our check against measurements. Against 6 measured segregation enthalpies on Si(001) and Ge(001), r²SCAN+rVV10 was off by 0.29 eV on average (53% of their mean size), and too low in 4. On the same structures the error was 0.30 eV (53%) in HSE06-D3(BJ), 0.26 eV (47%) in rev-vdW-DF2, 0.28 eV (51%) in RPBE. Of 9 differences over 0.3 eV between those cases, r²SCAN+rVV10 had the right sign in 8, and was off by 0.39 eV (72%) on average. The references are all one laboratory's, from growth that may not have reached equilibrium, and no compound was checked. RPBE has no dispersion term, so can put a state that dispersion binds, as it does a large adsorbed molecule, far too high. The methods' agreement is therefore also counted without it. "], "members": [{"member": "Ge", "note": "Its own record lists a doubt.", "r²SCAN+rVV10": -1.78, "HSE06-D3(BJ)": -1.83, "rev-vdW-DF2": -1.6, "RPBE": -1.67}, {"member": "Si", "r²SCAN+rVV10": -1.23, "HSE06-D3(BJ)": -1.18, "rev-vdW-DF2": -1.24, "RPBE": -1.33}], "agreement": {"margin": 0.03, "all methods but RPBE": {"on_each_member's_sign": {"agree": 2, "disagree": 0}, "on_each_pair's_order": {"agree": 1, "disagree": 0}}, "all methods": {"on_each_member's_sign": {"agree": 2, "disagree": 0}, "on_each_pair's_order": {"agree": 1, "disagree": 0}}, "HSE06-D3(BJ) against r²SCAN+rVV10": {"on_each_member's_sign": {"agree": 2, "disagree": 0}, "on_each_pair's_order": {"agree": 1, "disagree": 0}, "mean_difference": 0.0, "mean_absolute_difference_as_percent_of_the_mean_size": 3.3, "mean_absolute_difference_in_changes_between_members_as_percent_of_their_mean_size": 18.2}, "rev-vdW-DF2 against r²SCAN+rVV10": {"on_each_member's_sign": {"agree": 2, "disagree": 0}, "on_each_pair's_order": {"agree": 1, "disagree": 0}, "mean_difference": 0.085, "mean_absolute_difference_as_percent_of_the_mean_size": 6.3, "mean_absolute_difference_in_changes_between_members_as_percent_of_their_mean_size": 34.5}, "RPBE against r²SCAN+rVV10": {"on_each_member's_sign": {"agree": 2, "disagree": 0}, "on_each_pair's_order": {"agree": 1, "disagree": 0}, "mean_difference": 0.005, "mean_absolute_difference_as_percent_of_the_mean_size": 7.0, "mean_absolute_difference_in_changes_between_members_as_percent_of_their_mean_size": 38.2}}}, {"quantity": "the segregation energy from a deep layer to the lowest site in the second outermost layer of the atoms that it replaces, with any cover left in place, in eV", "methods_and_checks": ["Plane-wave PAW DFT on slabs in the DFT code, with no zero-point terms. The structures were relaxed with r²SCAN+rVV10, and any other method is a single point on those. This sort of step missed our check against measurements. Against 6 measured segregation enthalpies on Si(001) and Ge(001), r²SCAN+rVV10 was off by 0.29 eV on average (53% of their mean size), and too low in 4. On the same structures the error was 0.30 eV (53%) in HSE06-D3(BJ), 0.26 eV (47%) in rev-vdW-DF2, 0.28 eV (51%) in RPBE. Of 9 differences over 0.3 eV between those cases, r²SCAN+rVV10 had the right sign in 8, and was off by 0.39 eV (72%) on average. The references are all one laboratory's, from growth that may not have reached equilibrium, and no compound was checked. RPBE has no dispersion term, so can put a state that dispersion binds, as it does a large adsorbed molecule, far too high. The methods' agreement is therefore also counted without it. "], "members": [{"member": "Ge", "note": "Its own record lists a doubt.", "r²SCAN+rVV10": -1.42, "HSE06-D3(BJ)": -1.53, "rev-vdW-DF2": -1.53, "RPBE": -1.53}, {"member": "Si", "r²SCAN+rVV10": -0.24, "HSE06-D3(BJ)": -0.21, "rev-vdW-DF2": -0.37, "RPBE": -0.44}], "agreement": {"margin": 0.03, "all methods but RPBE": {"on_each_member's_sign": {"agree": 2, "disagree": 0}, "on_each_pair's_order": {"agree": 1, "disagree": 0}}, "all methods": {"on_each_member's_sign": {"agree": 2, "disagree": 0}, "on_each_pair's_order": {"agree": 1, "disagree": 0}}, "HSE06-D3(BJ) against r²SCAN+rVV10": {"on_each_member's_sign": {"agree": 2, "disagree": 0}, "on_each_pair's_order": {"agree": 1, "disagree": 0}, "mean_difference": -0.04, "mean_absolute_difference_as_percent_of_the_mean_size": 8.4, "mean_absolute_difference_in_changes_between_members_as_percent_of_their_mean_size": 11.9}, "rev-vdW-DF2 against r²SCAN+rVV10": {"on_each_member's_sign": {"agree": 2, "disagree": 0}, "on_each_pair's_order": {"agree": 1, "disagree": 0}, "mean_difference": -0.12, "mean_absolute_difference_as_percent_of_the_mean_size": 14.5, "mean_absolute_difference_in_changes_between_members_as_percent_of_their_mean_size": 1.7}, "RPBE against r²SCAN+rVV10": {"on_each_member's_sign": {"agree": 2, "disagree": 0}, "on_each_pair's_order": {"agree": 1, "disagree": 0}, "mean_difference": -0.155, "mean_absolute_difference_as_percent_of_the_mean_size": 18.7, "mean_absolute_difference_in_changes_between_members_as_percent_of_their_mean_size": 7.6}}}, {"quantity": "the segregation energy from a deep layer to a bare top site, whose covering atom goes to the gas as half a molecule, in eV", "methods_and_checks": ["Plane-wave PAW DFT on slabs in the DFT code, with no zero-point terms. The structures were relaxed with r²SCAN+rVV10, and any other method is a single point on those. This sort of step missed our check against measurements. Against 6 measured segregation enthalpies on Si(001) and Ge(001), r²SCAN+rVV10 was off by 0.29 eV on average (53% of their mean size), and too low in 4. On the same structures the error was 0.30 eV (53%) in HSE06-D3(BJ), 0.26 eV (47%) in rev-vdW-DF2, 0.28 eV (51%) in RPBE. Of 9 differences over 0.3 eV between those cases, r²SCAN+rVV10 had the right sign in 8, and was off by 0.39 eV (72%) on average. The references are all one laboratory's, from growth that may not have reached equilibrium, and no compound was checked. RPBE has no dispersion term, so can put a state that dispersion binds, as it does a large adsorbed molecule, far too high. The methods' agreement is therefore also counted without it. "], "members": [{"member": "Ge", "note": "Its own record lists a doubt. The program warned of one of its states in HSE06-D3(BJ).", "r²SCAN+rVV10": -0.51, "HSE06-D3(BJ)": -0.51, "rev-vdW-DF2": -0.62, "RPBE": -1.12}, {"member": "Si", "note": "The program warned of one of its states in HSE06-D3(BJ).", "r²SCAN+rVV10": -0.15, "HSE06-D3(BJ)": -0.2, "rev-vdW-DF2": -0.18, "RPBE": -0.68}], "agreement": {"margin": 0.03, "all methods but RPBE": {"on_each_member's_sign": {"agree": 2, "disagree": 0}, "on_each_pair's_order": {"agree": 1, "disagree": 0}}, "all methods": {"on_each_member's_sign": {"agree": 2, "disagree": 0}, "on_each_pair's_order": {"agree": 1, "disagree": 0}}, "HSE06-D3(BJ) against r²SCAN+rVV10": {"on_each_member's_sign": {"agree": 2, "disagree": 0}, "on_each_pair's_order": {"agree": 1, "disagree": 0}, "mean_difference": -0.025, "mean_absolute_difference_as_percent_of_the_mean_size": 7.6, "mean_absolute_difference_in_changes_between_members_as_percent_of_their_mean_size": 13.9}, "rev-vdW-DF2 against r²SCAN+rVV10": {"on_each_member's_sign": {"agree": 2, "disagree": 0}, "on_each_pair's_order": {"agree": 1, "disagree": 0}, "mean_difference": -0.07, "mean_absolute_difference_as_percent_of_the_mean_size": 21.2, "mean_absolute_difference_in_changes_between_members_as_percent_of_their_mean_size": 22.2}, "RPBE against r²SCAN+rVV10": {"on_each_member's_sign": {"agree": 2, "disagree": 0}, "on_each_pair's_order": {"agree": 1, "disagree": 0}, "mean_difference": -0.57, "mean_absolute_difference_as_percent_of_the_mean_size": 172.7, "mean_absolute_difference_in_changes_between_members_as_percent_of_their_mean_size": 22.2}}}]}